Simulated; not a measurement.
{"formula": "Ba2NiRuSi2", "space_group": "P-4m2", "property": "a calculation that gave no result", "of": {"calculation": "magnetocrystalline anisotropy", "settings": {"functional": "r2SCAN", "self-consistent": false}}, "method": {"name": "magnetocrystalline anisotropy, for the crystal as relaxed in r²SCAN+rVV10", "program": "dft"}, "caution": "The crystal's structure or ground state is in some doubt; see the notes after the results.", "structure": {"cell": {"a": 4.008, "c": 9.965}, "sites": [["Ba", "2g", 0, 0.5, 0.2945], ["Ni", "1a", 0, 0, 0], ["Ru", "1b", 0.5, 0.5, 0], ["Si", "2g", 0, 0.5, 0.8808]], "relaxed_in": "r²SCAN+rVV10", "starting_structure": "a calculated one from the Open Quantum Materials Database"}, "ground_state": {"method": "r²SCAN+rVV10", "program": "dft", "energy_above_hull_meV_per_atom": 0, "magnetic_order": "ferromagnetic", "kind_of_order_is_decided_in_this_method": false}, "notes_on_the_results": {"notes": ["The anisotropy is not settled, since the spins' response to spin–orbit coupling could not be solved.", "The remaining notes are on the crystal's structure and ground state.", "The magnetic order is undecided, since a rougher run with opposed spins, which are slight within the atomic spheres, ended near or below parallel spins and wasn't followed up. DFT often gives a metal weak moments that the real one lacks, so this one's may not be real."]}, "run_times": {"this_calculation": ["r²SCAN single point with force-theorem magnetic anisotropy, stopped by an error, 2 runs (6 atoms, 324 k-points, spin-polarised): 36 to 60 s each on 16 vCPUs (AMD EPYC)."]}}